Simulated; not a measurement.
{"formula": "Sr2AuUS5", "space_group": "Cmc2_1", "property": "relaxed structure and formation energy", "method": {"name": "r²SCAN", "program": "dft", "known_error": "On compounds of Pa to Cm in our tests, with or without rVV10, it missed over 50 measured formation enthalpies by 0.07 to 0.08 eV per atom and 147 volumes by 2.2% on average. Its competing phases and elements may have used any of our builds. Put on one zero, their energies agreed within 0.13 meV per atom in nine of ten, but about one magnetic run in fifty ended in another state."}, "notes": ["A learned potential took the relaxation's first steps, and DFT finished it. No distortion of lower symmetry was looked for, except any that an order of spins or orbitals brings, so the crystal may be unstable against one.", "The values with spin–orbit coupling rest on a further run, with no atom moved and the spins started along c. All the others leave it out. With Pa to Cm we haven't tested the coupling's effect on the formation energy against measurement, and it can differ much between functionals and between programs.", "The hull is built from a list of measured and predicted phases of these elements, in the same method. Most of those were relaxed by a learned potential and then loosely by DFT, which in a few left the potential's cell as it was.", "In our tests the cohesive energies of 22 transition metals missed by 0.4 eV per atom on average, and a compound carries its elements' errors in proportion.", "In our tests the cohesive energies of Th to Cm missed by up to 1 eV per atom.", "The states at the Fermi level are averaged over about 0.1 eV.", "A label such as Sr1 counts that element's sites, in the structure's order.", "Our list of phases has no other structure of this formula, so none was compared.", "A partly filled 5f shell has several states in r²SCAN, and a calculation can end in one that is up to 0.1 eV per atom above the lowest, with another gap and another ranking of the magnetic orders.", "The moments on uranium are the spins alone, without the orbital moment, which opposes the spin and is usually as large or larger. The real moments on uranium, and their order, may be quite different, or they may vanish.", "Uranium has no stable isotope, so this crystal is radioactive.", "r²SCAN puts the filled 5f levels of uranium too high and the empty ones too low, which can close a gap, and then makes its magnetic order unreliable.", "r²SCAN can give a metal moments that are too large, or that the real one lacks, and can choose the wrong order."], "caution": "Some of these results are doubtful; see the notes after them.", "structure": {"cell": {"a": 4.031, "b": 17.471, "c": 12.382}, "sites": [["Sr", "4a", 0, 0.1086, 0], ["Sr", "4a", 0, 0.1189, 0.3667], ["Au", "4a", 0, 0.4523, 0.2402], ["U", "4a", 0, 0.2039, 0.6714], ["S", "4a", 0, 0.057, 0.6294], ["S", "4a", 0, 0.2885, 0.0268], ["S", "4a", 0, 0.2969, 0.3164], ["S", "4a", 0, 0.3533, 0.6791], ["S", "4a", 0, 0.4982, 0.92]], "relaxed_in": "r²SCAN", "before_relaxation": {"source": "a calculated one from the Alexandria database", "space_group": "Cmc2_1", "cell": {"a": 4.06, "b": 17.511, "c": 12.46}, "sites": [["Sr", "4a", 0, 0.1042, 0], ["Sr", "4a", 0, 0.1176, 0.3643], ["Au", "4a", 0, 0.438, 0.2491], ["U", "4a", 0, 0.207, 0.6653], ["S", "4a", 0, 0.0635, 0.6308], ["S", "4a", 0, 0.2851, 0.0228], ["S", "4a", 0, 0.2927, 0.3077], ["S", "4a", 0, 0.3555, 0.6764], ["S", "4a", 0, 0.4966, 0.9202]]}}, "values": {"formation_energy_eV_per_atom": -1.697, "energy_above_hull_meV_per_atom": 54, "cohesive_energy_eV_per_atom": 4.72, "band_gap_eV": 0.0, "states_at_fermi_level_per_eV_per_atom": 0.33, "unenhanced_sommerfeld_coefficient_mJ_per_K2_per_mol_of_atoms": 0.78, "density_g_per_cm3": 5.87, "volume_Å3_per_atom": 24.23, "magnetic_order": "ferromagnetic", "kind_of_order_is_decided_in_this_method": false, "net_moment_μB_per_formula_unit": 1.35, "formation_energy_with_spin_orbit_eV_per_atom": -1.704, "band_gap_with_spin_orbit_eV": 0.0, "states_at_fermi_level_with_spin_orbit_per_eV_per_atom": 0.36, "dimensions_of_bonding": 3, "is_polar": true, "nearest_neighbours_Å": {"Au–S": 2.39, "U–S": 2.61, "Sr–S": 2.95}, "neighbours": {"Sr1": "8 S at 2.96 to 3.46 Å", "Sr2": "8 S at 2.95 to 3.43 Å", "Au": "4 S (1 at 2.39, 2 at 2.44 and 1 at 2.88 Å) [AuS₄, with angles of 92, 97, 111 and 123°]", "U": "6 S (1 at 2.61, 1 at 2.62 and 4 at 2.70 Å) [US₆ octahedron, angles 83 to 97°]", "S1": "2 Au at 2.44 Å, 1 U at 2.62 Å and 2 Sr at 3.31 and 3.43 Å", "S2": "2 U at 2.70 Å (97° apart) and 3 Sr (1 at 3.16 and 2 at 3.26 Å)", "S3": "2 U at 2.70 Å, 1 Au at 2.88 Å and 3 Sr (1 at 3.17 and 2 at 3.46 Å)", "S4": "1 U at 2.61 Å and 4 Sr (2 at 3.07 and 2 at 3.11 Å)", "S5": "1 Au at 2.39 Å and 4 Sr (2 at 2.95 and 2 at 2.96 Å)"}, "shortest_distances_of_other_pairs_Å": {"Au–U": 3.5, "Sr–Au": 3.87}, "lowest_mixture_of_other_formulas": [{"formula": "Sr2US4", "space_group": "Pbam", "share_of_atoms": 0.778, "formation_energy_eV_per_atom": -2.214, "structure_is_from": "Alexandria"}, {"formula": "AuS", "space_group": "C2/m", "share_of_atoms": 0.222, "formation_energy_eV_per_atom": -0.126, "structure_is_from": "our own calculations"}], "energy_above_that_mixture_meV_per_atom": 54}, "notes_on_the_results": {"notes": ["Another state ties with parallel spins, which are shown by convention.", "Through its 8 S, Sr1 shares faces with 3 Sr, edges with 3 Sr, 2 Au and 3 U, and corners with 4 Sr, 2 Au and 3 U. Through its 8 S, Sr2 shares faces with 3 Sr and 1 U, edges with 3 Sr and 2 U, and corners with 4 Sr, 5 Au and 2 U. Through its 4 S, Au shares edges with 2 Sr and 2 U, and corners with 7 Sr and 2 Au (Au–S–Au 111°). Through its 6 S, U shares a face with 1 Sr, edges with 5 Sr, 2 Au and 2 U, and corners with 5 Sr.", "The formation energy is relative to fcc Sr (ferromagnetic in r²SCAN, unlike the real metal; the moments lower that metal by about 8 meV per Sr atom), fcc Au, α-U and orthorhombic S₈.", "The magnetic order is undecided, since the lowest states are too close to rank with confidence."]}, "run_times": {"relaxation_and_ground_state": ["The learned potential PET-OMat, first guess at the structure, which DFT may not use (18 atoms): 9 s on 4 vCPUs (AMD EPYC).", "r²SCAN single point (18 atoms, 24 k-points, spin-polarised): 2.4 min on 4 vCPUs (Intel Xeon).", "r²SCAN single point, 4 runs (spin-polarised, light settings): from 2.8 min (18 atoms, 80 k-points) to 7.3 min (36 atoms, 40 k-points) on 16 vCPUs, summing to 21 min.", "r²SCAN relaxation, 2 runs (spin-polarised): 4.2 min (18 atoms, 120 k-points, 11 steps) and 77 min (36 atoms, 48 k-points, 12 steps) on 16 vCPUs.", "r²SCAN single point (18 atoms, 80 k-points, light settings): 52 s on 4 vCPUs (Intel Xeon).", "r²SCAN single point, 8 runs (spin-polarised): from 40 s (18 atoms, 80 k-points, light settings) to 2.2 min (36 atoms, 40 k-points, light settings) on 16 vCPUs, summing to 11 min.", "r²SCAN single point with band energies (18 atoms, 192 k-points, bands at 122 k-points, spin-polarised): 2.2 min on 16 vCPUs (Intel Xeon).", "r²SCAN single point with density of states (18 atoms, 81 k-points, 648-point k-mesh for the density of states, spin-polarised): 76 s on 16 vCPUs (Intel Xeon).", "r²SCAN+SOC single point with density of states (18 atoms, 81 k-points, 648-point k-mesh for the density of states): 4.7 min on 16 vCPUs (Intel Xeon).", "Together these used 33 vCPU-hours."]}}